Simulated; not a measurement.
{"formula": "Cd3Te2Se", "space_group": "Cc", "property": "point defect", "of": {"defect": "In on Cd's site", "site": ["Cd", "4a", 0.0038, 0.2404, 0.5182]}, "method": {"name": "HSE06 supercell at one k-point, with the atoms held where r²SCAN+rVV10 left them after a search in PBEsol, and corrected for its size", "program": "VASP 6.6.1, with our DFT code for the band gap and the permittivities, and pydefect 0.10.1 for the correction"}, "notes": ["Only the nearest neighbours are listed, so longer bonds may be left out.", "A shallow level's depth isn't the hybrid's own, since the model takes its mass and permittivity from the study in r²SCAN.", "The remaining notes are on the crystal's structure and ground state.", "Without spin–orbit coupling, a narrow gap in r²SCAN+rVV10 of a compound of Sb, Te, Hg or Tl can be too wide as well as too narrow.", "With spin–orbit coupling a gap in r²SCAN+rVV10 is usually too narrow, so it needn't be nearer the real one than the gap without."], "caution": "Some of these results are doubtful; see the notes after them.", "values": {"host_band_gap_eV": 1.47, "stable_charges": [1, 0], "transition_levels": [{"charges": "+1/0", "above_valence_band_eV": 1.46, "below_conduction_band_eV": 0.01, "kind": "shallow donor"}]}, "structure": {"cell": {"a": 7.808, "b": 13.531, "c": 7.801, "beta": 109.37}, "sites": [["Cd", "4a", 0, 0.0756, 0], ["Cd", "4a", 0.0038, 0.2404, 0.5182], ["Cd", "4a", 0.0236, 0.4164, 0.0196], ["Te", "4a", 0.3831, 0.0846, 0.1373], ["Te", "4a", 0.3844, 0.2533, 0.6368], ["Se", "4a", 0.3839, 0.42, 0.138]], "relaxed_in": "r²SCAN+rVV10", "starting_structure": "a calculated one from the Alexandria database"}, "ground_state": {"method": "r²SCAN+rVV10", "program": "our DFT code", "energy_above_hull_meV_per_atom": 7, "magnetic_order": "none"}, "notes_on_the_results": {"notes": ["Charges from +1 to −1 were calculated, in a supercell of 48 atoms whose images lie 11.9 Å apart. There, at one mean-value k-point, away from Γ, VASP relaxed 14 defect structures with PBEsol, and then, with r²SCAN+rVV10, the best at each charge that the defect held. A relaxation stops, often at its first step in the second functional, once it is predicted to gain under 4 meV more in the first or 8 meV in the second, and that gain is counted. One that runs out of steps may have up to 50 meV left. The size correction (after Kumagai and Oba) uses a static permittivity of 10.4. Of three sites it is on the one that is lowest at a charge of +1, by 0.01 and 0.04 eV in PBEsol. Its other charges were started only there, and on another site its levels may differ.", "VASP then ran HSE06 on two of the defect's structures and on the perfect cell, with the atoms held. Those are the states that were stable in r²SCAN or might become so, and the hybrid hasn't tested any other charge. The valence-band top is the perfect cell's highest level, moved by r²SCAN's step from its k-point to the true top, and the gap of 1.5 eV is HSE06's by our DFT code. These values leave out spin–orbit coupling, which narrows the ground state's gap by 0.21 eV.", "As the Fermi level rises through the gap, the defect's charge goes from +1 to 0. (+1/0) is shallow: no deeper state of its electron was found, and a hydrogen-like model with a calculated band mass of 0.11 free-electron masses binds it by roughly 0.013 eV. No negative state was found to be stable in the gap.", "Counting from the valence-band top, the study from r²SCAN+rVV10's energies, in the same gap, has (+1/0) shallow, about 0.013 eV from the conduction-band bottom by a hydrogen-like model.", "At a charge of +1, it has 1 Se at 2.63 Å and 3 Te at 2.79 Å, where Cd had 1 Se at 2.65 Å and 3 Te at 2.81 Å.", "At a charge of −1 the extra electrons spread widely from each of the search's usual starting structures that settled in PBEsol, whose conduction band lies too low. So four distorted starting structures were relaxed again at a k-point where that band lies 0.53 eV higher. The lowest structure that kept those electrons localised was relaxed in r²SCAN+rVV10 at the usual k-point, and kept them there too."], "on_the_method": {"known_error": "Twenty donors' levels were 0.13 eV from measured ones on average, but the eight deeper than 0.1 eV were 0.3 off and the worst 1.2."}}, "run_times": {"this_property": ["Our DFT code, r²SCAN single point, 2 runs (12 atoms): 49 s (3×3×3 k-mesh) and 52 s (108 k-points) on 4 vCPUs.", "Our DFT code, r²SCAN single point with band energies, 2 runs (12 atoms, 3×3×3 k-mesh): 15 s (bands at 5 k-points) and 65 s (bands at 80 k-points) on 4 vCPUs.", "Our DFT code, HSE06 single point (12 atoms, 36 k-points): 3.1 min on 16 vCPUs (AMD EPYC).", "Our DFT code, r²SCAN single point with band energies (12 atoms, 60 k-points, bands at 4 k-points): 60 s on 4 vCPUs (Intel Xeon Platinum 8259CL).", "Our DFT code, r²SCAN DFPT Γ-point phonons, permittivity and Born charges with their ground state (12 atoms, 4×4×4 k-mesh, 6×6×6 k-mesh for the density and further k-points of its own for the field's response): 17 s on one H100 GPU.", "pydefect, finite-size charge corrections, 18 runs: 2 s each on 4 vCPUs, summing to 36 s.", "Its runs, timed or not, include those on the perfect crystal, and the semilocal search for the defect's structures."]}}